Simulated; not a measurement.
{"formula": "Na2Cu2US4", "space_group": "C2/m", "property": "band gap", "method": {"name": "HSE06, without phonons or spin–orbit coupling", "program": "dft", "known_error": "We have no test on such magnets, and in our tests on four magnetic dioxides of actinides HSE06 missed the measured gap by 0.3 eV on average."}, "notes": ["Whether the gap is direct is judged in the zone of the magnetic cell, which is twice as large as the crystal's primitive cell and folds its bands.", "Spin–orbit coupling, which is left out, splits a partly filled f shell, and may change this gap markedly.", "The remaining notes are on the crystal's structure and ground state.", "A partly filled 5f shell has several states in r²SCAN, and a calculation can end in one that is up to 0.1 eV per atom above the lowest, with another gap and another ranking of the magnetic orders.", "The ground state's moments on uranium are the spins alone, without the orbital moments that spin–orbit coupling brings. The real moments on uranium, and their order, may be quite different, or they may vanish.", "r²SCAN puts the filled 5f levels of uranium too high and the empty ones too low, so the real gap may be much wider than r²SCAN's.", "r²SCAN can choose the wrong magnetic order, or give one to a crystal that really has none."], "caution": "The crystal's structure or ground state is in some doubt; see the notes after the results.", "structure": {"cell": {"a": 14.068, "b": 3.875, "c": 7.25, "beta": 114.23}, "sites": [["Na", "4i", 0.1338, 0, 0.5652], ["Cu", "4i", 0.3166, 0, 0.0119], ["U", "2a", 0, 0, 0], ["S", "4i", 0.2101, 0, 0.1964], ["S", "4i", 0.4864, 0, 0.252]], "relaxed_in": "r²SCAN", "starting_structure": "a calculated one from the Alexandria database"}, "values": {"band_gap_eV": 2.05, "gap_type": "direct", "least_direct_gap_eV": 2.05, "band_gap_with_spin_orbit_eV": null}, "ground_state": {"method": "r²SCAN", "program": "dft", "energy_above_hull_meV_per_atom": 8, "band_gap_eV": 0.52, "band_gap_with_spin_orbit_eV": 0.35, "magnetic_order": "antiferromagnetic", "kind_of_order_is_decided_in_this_method": false}, "notes_on_the_results": {"notes": ["HSE06 with spin–orbit coupling isn't set up here for magnets. The change that the coupling makes in r²SCAN would leave a gap of 1.88 eV, but what it does to this partly filled shell there needn't hold in HSE06.", "The remaining notes are on the crystal's structure and ground state.", "The magnetic order is undecided, since the lowest states are too close to rank with confidence.", "The gap depends on the order: in r²SCAN and on the same k-points, another state, with a net moment of 2.0 μB per formula unit, has a gap that is 0.19 eV narrower."]}, "run_times": {"this_property": ["HSE06 single point with band energies (18 atoms, 36 k-points, bands at 7 k-points, spin-polarised): 21 min on 16 vCPUs (Intel Xeon).", "HSE06 single point with band energies (18 atoms, 36 k-points, bands at 7 k-points, spin-polarised): 35 min on 32 vCPUs (Intel Xeon).", "PBEsol+U single point, 2 runs (18 atoms, 12 k-points, spin-polarised): 44 s to 2.4 min each on 4 vCPUs (Intel Xeon).", "PBEsol+U single point (18 atoms, 12 k-points, spin-polarised): 1.7 min on 16 vCPUs (Intel Xeon).", "PBEsol+U search for the lowest filling of the orbitals (18 atoms, 12 k-points, spin-polarised, light settings): 16 min on 4 vCPUs (Intel Xeon).", "Together these used 26 vCPU-hours."]}}